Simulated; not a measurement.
{"formula": "KLaGeS4", "space_group": "P2_1", "property": "Pockels effect", "method": {"name": "r²SCAN perturbation theory for χ⁽²⁾, the Raman tensors and the Born charges, and r²SCAN+rVV10 finite displacements for the vibrations at Γ, in a clamped cell at 0 K and at low optical frequency", "program": "The DFT code, with our own scripts for combining those by Veithen, Gonze and Ghosez's formula", "known_error": "In our tests on ten bulk crystals with gaps over 1.5 eV in r²SCAN, a main entry was typically 16% from the measured one and 0.6 to 1.3 times it, but three or four times off against films of AlN and GaN, and other entries were rougher."}, "notes": ["r is in Voigt's notation, with x along a, y along b and z normal to both. Symmetry gives the entries that aren't listed, and all change sign in the inverted crystal.", "Each largest value is over all polarisations of the light and directions of the field. The field's sense, which isn't given, is the one that makes r positive, and its parts' signs follow that.", "A field E changes the refractive index n by −n³rE/2.", "A direction in square brackets is a lattice vector's.", "The electrons' and the ions' parts are given for the six largest entries only.", "The remaining notes are on the crystal's structure and ground state.", "The gap in r²SCAN+rVV10 is typically 20 to 30% too narrow, by our tests."], "structure": {"cell": {"a": 6.664, "b": 6.704, "c": 8.609, "beta": 107.6}, "sites": [["K", "2a", 0.2311, 0, 0.4347], ["La", "2a", 0.2674, 0.0132, 0.9451], ["Ge", "2a", 0.2837, 0.4869, 0.1884], ["S", "2a", 0.0865, 0.4844, 0.3496], ["S", "2a", 0.0912, 0.4485, 0.9292], ["S", "2a", 0.481, 0.7438, 0.7661], ["S", "2a", 0.4853, 0.7549, 0.2217]], "relaxed_in": "r²SCAN+rVV10", "starting_structure": "a calculated one from the Materials Project"}, "values": {"largest_r_pm_per_V": 2.08, "largest_n3r_pm_per_V": 21.9, "largest_n3r_over_the_permittivity_along_the_field_pm_per_V": 1.65, "of_the_largest_r": {"light_polarised": "along [1 0 −1]", "field": "along b", "electrons_part_pm_per_V": 0.38, "ions_part_pm_per_V": 1.7, "clamped_permittivity_along_the_field": 13.2, "vibrations_that_give_most": [{"frequency_cm-1": 72, "part_pm_per_V": 0.99, "kinetic_energy": "38% on S, 31% on K, 17% on La and 14% on Ge"}, {"frequency_cm-1": 82, "part_pm_per_V": 0.69, "kinetic_energy": "35% on La, 30% on S, 19% on Ge and 16% on K"}]}, "of_the_largest_n3r": {"light_polarised": "along b", "field": "along b", "refractive_index": 2.192, "r_pm_per_V": 2.08, "electrons_part_pm_per_V": 1.02, "ions_part_pm_per_V": 1.05, "vibrations_that_give_most": [{"frequency_cm-1": 82, "part_pm_per_V": 0.53, "kinetic_energy": "35% on La, 30% on S, 19% on Ge and 16% on K"}, {"frequency_cm-1": 223, "part_pm_per_V": 0.47, "kinetic_energy": "93% on S"}]}, "r_pm_per_V": {"r22": -2.08, "r12": 1.6, "r32": 1.32, "r61": 0.68, "r52": -0.61, "r43": 0.39, "r41": 0.16, "r63": -0.06}, "electrons_parts_pm_per_V": {"r22": -1.02, "r12": 0.39, "r32": 0.42, "r61": 0.4, "r52": 0.02, "r43": 0.33}, "ions_parts_pm_per_V": {"r22": -1.05, "r12": 1.21, "r32": 0.9, "r61": 0.28, "r52": -0.63, "r43": 0.06}, "refractive_indices_for_light_polarised": {"at θ = 3° from z and φ = 0° from x": 1.96, "along b": 2.192, "at θ = 87° from z and φ = 180° from x": 2.232}}, "ground_state": {"method": "r²SCAN+rVV10", "program": "dft", "energy_above_hull_meV_per_atom": 0, "magnetic_order": "none"}, "notes_on_the_results": {"notes": ["The electrons' response keeps r²SCAN's own gap, which is about 2.8 eV on its k-mesh, though a mesh can miss the band edges. The cell is clamped, as above its acoustic resonances, so the part that a piezoelectric strain adds is left out.", "The ratio of n³r to the clamped permittivity along the field is largest for about the same light and field as n³r. That permittivity is 13.2."]}, "run_times": {"this_property": ["r²SCAN DFPT Raman tensors and χ⁽²⁾ with their ground state (14 atoms, 48 k-points, further k-points of its own for the field's response): 3.7 min on 16 vCPUs (AMD EPYC).", "r²SCAN+rVV10 finite-difference Γ-point phonons with their ground state (14 atoms, 48 k-points): 2.7 min on 16 vCPUs (AMD EPYC).", "r²SCAN DFPT permittivity and Born charges with their ground state (14 atoms, 48 k-points, further k-points of its own for the field's response): 25 s on 16 vCPUs (AMD EPYC).", "Together these used 1.8 vCPU-hours."]}}